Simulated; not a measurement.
{"formula": "ScTe", "space_group": "P6_3/mmc", "property": "shifts of the vibrations at Γ with pressure", "method": {"name": "harmonic modes at Γ, from force constants by displacements in r²SCAN+rVV10, in cells with 2% less and more volume, with the shape and atoms relaxed", "program": "The DFT code, with our own scripts for the modes and their slopes", "known_error": "In our only test on a metal, Sb, the slope was nearly twice the measured one, while in 14 insulators without moments, half of 62 measured slopes, all under 10 cm⁻¹ per GPa, were met within 0.4."}, "notes": ["A Grüneisen parameter is −d ln ν/d ln V, and a slope is that times the frequency over the bulk modulus, both at zero pressure and 0 K.", "In our tests, two codes' Grüneisen parameters differed by up to 0.15 for lines above 170 cm⁻¹, and mostly by up to 0.4 for those from 90 to 150, and none under 90 was compared. For a line near 90 cm⁻¹ that pressure softens fast, they were −5.9 and −4.4.", "The k-points can move a metal's low modes far: in our tests a denser mesh raised one by half in one metal, and made a large imaginary one real in another.", "The values leave out spin–orbit coupling."], "caution": "Some of these results are doubtful; see the notes after them.", "structure": {"cell": {"a": 4.116, "c": 6.901}, "sites": [["Sc", "2a", 0, 0, 0], ["Te", "2c", "1/3", "2/3", 0.25]], "relaxed_in": "r²SCAN+rVV10", "starting_structure": "a calculated one from the Materials Project"}, "values": {"highest_mode_slope_cm-1_per_GPa": 7.3, "highest_mode_gruneisen_parameter": 2.26, "least_gruneisen_parameter_of_modes_from_50_cm-1": 1.4, "modes": [{"frequency_cm-1": 122, "symmetry": "E2g", "allowed_in": "Raman", "gruneisen_parameter": 1.4, "slope_cm-1_per_GPa": 2.4, "kinetic_energy_and_motion": "Te 100%"}, {"frequency_cm-1": 143, "symmetry": "B1g", "allowed_in": "neither Raman nor infrared", "gruneisen_parameter": 1.4, "slope_cm-1_per_GPa": 3.0, "kinetic_energy_and_motion": "Te 100%"}, {"frequency_cm-1": 198, "symmetry": "E2u", "allowed_in": "neither Raman nor infrared", "gruneisen_parameter": 1.61, "slope_cm-1_per_GPa": 4.7, "kinetic_energy_and_motion": "Sc 100%"}, {"frequency_cm-1": 202, "symmetry": "A2u", "allowed_in": "infrared", "gruneisen_parameter": 2.3, "slope_cm-1_per_GPa": 6.9, "kinetic_energy_and_motion": "Sc 74%, Te 26%; stretches Sc–Te"}, {"frequency_cm-1": 212, "symmetry": "E1u", "allowed_in": "infrared", "gruneisen_parameter": 1.8, "slope_cm-1_per_GPa": 5.7, "kinetic_energy_and_motion": "Sc 74%, Te 26%; stretches Sc–Te"}, {"frequency_cm-1": 219, "symmetry": "B2u", "allowed_in": "neither Raman nor infrared", "gruneisen_parameter": 2.26, "slope_cm-1_per_GPa": 7.3, "kinetic_energy_and_motion": "Sc 100%"}], "bulk_modulus_GPa": 68, "percent_change_of_axes_for_1_percent_of_volume": {"a": 0.46, "c": 0.08}}, "ground_state": {"method": "r²SCAN+rVV10", "program": "dft", "energy_above_hull_meV_per_atom": 0, "magnetic_order": "none"}, "notes_on_the_results": {"notes": ["If it's really a metal, free electrons largely hide the infrared lines.", "A separate calculation of its harmonic spectrum, by frozen waves, found no imaginary mode at its own wavevectors.", "The remaining notes are on the crystal's structure and ground state.", "Another structure of this formula, a measured one (COD 2018282) in space group P6_3/mmc too but with its atoms arranged differently, lies 17 meV per atom above the crystal."]}, "run_times": {"this_property": ["r²SCAN+rVV10 relaxation in a fixed cell, 7 runs (4 atoms, 2,560 k-points, 1 step): 5 to 11 s each on 16 vCPUs (AMD EPYC), summing to 48 s.", "r²SCAN+rVV10 finite-difference Γ-point phonons with their ground state, 3 runs (4 atoms, 2,560 k-points): 38 to 45 s each on 16 vCPUs (AMD EPYC), summing to 2.1 min.", "Together these used 46 vCPU-minutes."]}}